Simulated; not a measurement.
{"formula": "Ti4C3N", "space_group": "Pm-3m", "property": "surface energy and work function", "of": {"face": "(2 1 0)", "terminations": ["Ti2CN, with Ti2C2 at 0.96 Å beneath it as cut", "Ti2C2, with Ti2CN at 0.96 Å beneath it as cut"]}, "method": {"name": "r²SCAN on a slab", "program": "dft", "known_error": "In our r²SCAN tests, work functions were 0.2 eV too low on average and up to 0.7 (37 faces of 16 crystals), and five elements' mean surface energies within 21% of measurement; compounds' are untested."}, "notes": ["The surface stress is rough: in our test on one face of a metal, it went from 0.8 to 1.9 N/m with the mesh and the thickness.", "The cut breaks 48.3 Ti–Ti (3.04 Å), 21.8 Ti–C (2.15 Å) and 7.3 Ti–N (2.15 Å) bonds per nm², for the two new faces together.", "The slab's two sides differ, so its energy and stress are their means, and any pair of numbers is in the order of the terminations.", "The slab is bare and stoichiometric. A learned potential (PET-OMat) chose its cut and starting positions, from which r²SCAN relaxed it, with its middle held. A reconstruction may have been missed, and no other thickness was tried."], "values": {"mean_surface_energy_J_per_m2": 2.64, "work_function_eV": [3.41, 3.81], "mean_tensile_surface_stress_averaged_over_directions_N_per_m": 0.7, "outer_atoms_move_out_from_slab_middle_A": [{"Ti": -0.15, "C": -0.03, "N": -0.08}, {"Ti": -0.13, "C": -0.02}]}, "structure": {"cell": {"a": 4.301}, "sites": [["Ti", "1a", 0, 0, 0], ["Ti", "3c", 0, 0.5, 0.5], ["C", "3d", 0.5, 0, 0], ["N", "1b", 0.5, 0.5, 0.5]], "relaxed_in": "r²SCAN", "starting_structure": "an ordered model of a disordered alloy, made by putting other elements into a structure from the Materials Project or the Crystallography Open Database and relaxing it with the learned potential PET-OMat", "slab": {"atoms": 48, "thickness_A": 11.5, "surface_cell": {"a": 4.3, "b": 9.62, "gamma": 90.0}}}, "ground_state": {"method": "r²SCAN", "program": "dft", "energy_above_hull_meV_per_atom": 0, "magnetic_order": "none"}, "run_times": {"this_property": ["The learned potential PET-OMat, first guess at the structure, which DFT may not use (8 atoms): 7 s on 4 vCPUs (Intel Xeon).", "The learned potential PET-OMat, screening and relaxations of candidate slabs, 3 runs (at most 112 atoms): from 29 s to 37 s (both of those: 1 face) on 16 vCPUs, summing to 1.7 min.", "r²SCAN relaxation in a fixed cell, 3 runs (cell with vacuum): from 10 s (24 atoms, 81 k-points, 4 steps) to 64 s (48 atoms, 36 k-points, 6 steps) on 16 vCPUs (AMD EPYC), summing to 1.8 min.", "r²SCAN single point, 3 runs (cell with vacuum): from 10 s (24 atoms, 169 k-points) to 69 s (48 atoms, 78 k-points) on 16 vCPUs (AMD EPYC), summing to 2.0 min.", "r²SCAN single point, 3 runs (8 atoms): from 14 s (2,704 k-points) to 33 s (2,652 k-points) on 4 vCPUs, summing to 79 s.", "Together these used 93 vCPU-minutes.", "These runs were for 3 cuts of its faces together."]}}